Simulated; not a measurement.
{"formula": "Ce2(CN2)NCl", "space_group": "Cmmm", "property": "band gap", "method": {"name": "HSE06, without phonons or spin–orbit coupling", "program": "dft", "known_error": "We have no test on such magnets, and in our tests on 44 magnetic insulators of 3d metals HSE06 missed the measured gap by 0.7 eV on average."}, "notes": ["The least direct gap is taken within one spin.", "Coordinates of k are in the reciprocal axes of the conventional cell.", "The remaining notes are on the crystal's structure and ground state.", "r²SCAN leaves the 4f electron of trivalent Ce at the Fermi level, which can make an insulator a metal. A partly filled 4f shell has several states in r²SCAN, and a calculation can end in one that is up to 0.1 eV per atom above the lowest.", "r²SCAN can choose the wrong magnetic order, or give one to a crystal that really has none."], "caution": "The crystal's structure or ground state is in some doubt; see the notes after the results.", "structure": {"cell": {"a": 9.445, "b": 13.356, "c": 3.887}, "sites": [["Ce", "4g", 0.2101, 0, 0], ["Ce", "4j", 0, 0.3649, 0.5], ["C", "4e", 0.25, 0.25, 0], ["N", "4h", 0.3438, 0, 0.5], ["N", "8p", 0.173, 0.3238, 0], ["Cl", "4j", 0, 0.1232, 0.5]], "relaxed_in": "r²SCAN", "starting_structure": "a measured one from the Crystallography Open Database"}, "values": {"band_gap_eV": 2.05, "gap_type": "indirect", "valence_top_at": "Γ", "conduction_bottom_at": "zone-boundary point k = (0, 1, 0)", "least_direct_gap_eV": 2.16, "least_direct_gap_at": "zone-boundary point k = (0, 1, 0)"}, "ground_state": {"method": "r²SCAN", "program": "dft", "energy_above_hull_meV_per_atom": 0, "band_gap_eV": 0.33, "magnetic_order": "ferromagnetic", "kind_of_order_is_decided_in_this_method": false}, "notes_on_the_results": {"notes": ["Both edges belong to the majority spin.", "The remaining notes are on the crystal's structure and ground state.", "The magnetic order is undecided, since an order that lay near or below parallel spins in rougher runs has no final run on this structure.", "A distortion to a lower symmetry shifts atoms by up to 0.02 Å, which is averaged out in the structure that is given."]}, "run_times": {"this_property": ["HSE06 single point with band energies (14 atoms, 48 k-points, bands at 6 k-points, spin-polarised): 26 min on 16 vCPUs (AMD EPYC)."]}}